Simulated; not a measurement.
{"formula": "Nb8Ni2PdSb4", "space_group": "I-42m", "property": "electric field gradients and quadrupole couplings", "method": {"name": "r²SCAN", "program": "our DFT code", "known_error": "In our tests on 74 crystals, 83 quadrupole couplings of various elements lay typically 10% from the measured ones, and within 25% four times in five, though small ones can be far off."}, "notes": ["The gradients are for atoms at rest. Vzz is the tensor's principal value of largest size. A coupling is the size of eQVzz/h, for the isotope's tabulated quadrupole moment Q (Stone, IAEA, INDC(NDS)-0833, 2021).", "Spin–orbit coupling is left out, which can move the gradients at and beside Sb. In our tests it moved some heavy elements' by next to nothing, and Bi's in Bi₂Se₃ by over half.", "The gradient at Pd is what is left of large parts that cancel. In our repeats of gradients over 0.3 × 10²¹ V/m² that passed our other checks, our DFT code's and VASP's sizes differed by over a quarter at 3 of 36 sites of Pd and 12 of 55 of Pt.", "The gradient at Ni is less sure than the known error says. In our repeats of gradients over 0.3 × 10²¹ V/m² that passed our other checks, our DFT code's and VASP's sizes differed by over a quarter at 17 of 48 sites of Ni and 12 of 44 of Ir, against 4% of all others."], "caution": "Some of these results are doubtful; see the notes after them.", "values": {"sites": {"Nb": {"Vzz_1e21_V_per_m2": 6.13, "asymmetry": 0.69, "isotope": "93Nb", "quadrupole_coupling_size_MHz": 47.5, "highest_NQR_line_MHz": 7.6}, "Ni": {"Vzz_1e21_V_per_m2": 4.95, "asymmetry": 0.26, "isotope": "61Ni", "quadrupole_coupling_size_MHz": 19.4, "highest_NQR_line_MHz": 9.81}, "Pd": {"Vzz_1e21_V_per_m2": -0.35, "asymmetry": 0.0, "isotope": "105Pd", "quadrupole_coupling_size_MHz": 5.65, "highest_NQR_line_MHz": 1.7}, "Sb": {"Vzz_1e21_V_per_m2": -3.88, "asymmetry": 0.36, "Vzz_axis": "at right angles to c", "isotope": "121Sb", "quadrupole_coupling_size_MHz": 50.9, "highest_NQR_line_MHz": 14.9}}}, "structure": {"cell": {"a": 10.529, "c": 4.898}, "sites": [["Nb", "16j", 0.0797, 0.2939, 0.2412], ["Ni", "4c", 0, 0.5, 0], ["Pd", "2a", 0, 0, 0], ["Sb", "8i", 0.1511, 0.1511, 0.7229]], "relaxed_in": "r²SCAN", "starting_structure": "a calculated one, made by putting other elements into a structure from the Materials Project or the Crystallography Open Database and relaxing it with the learned potential PET-OMat"}, "ground_state": {"method": "r²SCAN", "program": "our DFT code", "energy_above_hull_meV_per_atom": 33, "magnetic_order": "none"}, "notes_on_the_results": {"notes": ["By Löwdin's projections, Sb's p orbital along the axis of Vzz holds 1.18 electrons, and the two across it 1.19 each on average. These counts move charge from anions to cations, so they compare only between sites with like neighbours, and to about 0.03 electron. In our tests an imbalance of under 0.2 electron followed the gradient poorly.", "At Nb, Ni and Pd, a coarser mesh of k-points may change the gradient by up to a quarter, or by 0.04 × 10²¹ V/m² where it is small."]}, "run_times": {"this_property": ["Our DFT code, r²SCAN single point with electric field gradients (15 atoms, 648 k-points): 32 s on 16 vCPUs (AMD EPYC).", "Our DFT code, r²SCAN single point with electric field gradients (15 atoms, 320 k-points): 67 s on 4 vCPUs (AMD EPYC).", "Our DFT code, r²SCAN single point (15 atoms, 320 k-points): 92 s on 4 vCPUs (Intel Xeon).", "Together these used 19 vCPU-minutes."]}}